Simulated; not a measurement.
{"formula": "Ho2CuGe4O12", "space_group": "P-1", "property": "magnetic ground state among collinear orders", "method": {"name": "r²SCAN+U (U = 3 eV on Cu)", "program": "our DFT code", "known_error": "It can choose the wrong order, or give one to a crystal that really has none, and on three antiferromagnets of divalent Cu in our tests, r²SCAN with a U made the strongest coupling 1.3 to 1.9 times the measured one. Its competing phases and elements may have used one too. Put on one zero, their energies agreed within 0.13 meV per atom in nine of ten, but about one magnetic run in fifty ended in another state."}, "notes": ["The moments are spins alone, and a site's is that within a sphere whose radius is about 0.4 of its atom's shortest bond.", "A label such as O3 counts that element's sites, in the structure's order.", "Ho is calculated as trivalent, with its 4f electrons held in the core, so their moment and levels are left out. Its PAW file is pslibrary's, regenerated with an added f projector that was set by agreement with VASP.", "In our tests on ten oxides and oxychlorides of divalent Cu, the gap in r²SCAN with a U missed measured ones by 0.4 eV on average, and was from 1.0 too narrow to 0.4 too wide."], "caution": "Some of these results are doubtful; see the notes after them.", "values": {"magnetic_order_without_4f_moments": "ferromagnetic", "kind_of_order_is_decided_in_this_method": false, "net_moment_without_4f_moments_μB_per_formula_unit": 1.0, "magnetisation_without_4f_moments_T": 0.047, "site_moments_without_4f_moments_μB": {"Cu": 0.74, "O3": 0.05, "O4": 0.05}, "list_of_orders": [{"order": "spins opposed in none of the Cu–Cu pairs at 4.92 Å, all at 7.16 Å and none at 7.88 Å", "energy_meV_per_magnetic_atom": -0.2}, {"order": "spins opposed in none of the Cu–Cu pairs at 4.92 Å, all at 7.16 Å and all at 7.88 Å", "energy_meV_per_magnetic_atom": -0.2}, {"order": "spins opposed in all of the Cu–Cu pairs at 4.92 Å, none at 7.16 Å and none at 7.88 Å", "energy_meV_per_magnetic_atom": -0.1}, {"order": "spins opposed in all of the Cu–Cu pairs at 4.92 Å, none at 7.16 Å and all at 7.88 Å", "energy_meV_per_magnetic_atom": -0.1}, {"order": "parallel spins", "energy_meV_per_magnetic_atom": 0}]}, "structure": {"cell": {"a": 4.923, "b": 7.163, "c": 7.877, "alpha": 66.5, "beta": 87.31, "gamma": 77.61}, "sites": [["Ho", "2i", 0.0469, 0.7686, 0.4535], ["Cu", "1a", 0, 0, 0], ["Ge", "2i", 0.4202, 0.3814, 0.7938], ["Ge", "2i", 0.4614, 0.1649, 0.2236], ["O", "2i", 0.218, 0.423, 0.6035], ["O", "2i", 0.2271, 0.065, 0.3896], ["O", "2i", 0.2476, 0.0094, 0.7962], ["O", "2i", 0.2526, 0.7733, 0.1939], ["O", "2i", 0.2667, 0.3003, 0.01], ["O", "2i", 0.4108, 0.6556, 0.7147]], "relaxed_in": "r²SCAN+U (U = 3 eV on Cu)", "starting_structure": "a measured one from the Crystallography Open Database"}, "ground_state": {"method": "r²SCAN+U", "program": "our DFT code", "energy_above_hull_meV_per_atom": 21}, "notes_on_the_results": {"notes": ["By their coarse meshes of k-points, the list's energies can be several meV off.", "The magnetic order is undecided, since the lowest states are too close to rank with confidence. One of them has opposed spins and no net moment, and the values are for another.", "No state is clearly lower than this one, of those found from nine collinear starts. The list's distances and energies, per Cu, are from rougher runs with fewer k-points, on the structure relaxed from parallel spins. With the full k-points, and relaxed only where that promised a gain, the best other state lies 0.1 meV per Cu lower. That is so slight that parallel spins are shown by convention. The gap depends on the order: in r²SCAN+U and on the same k-points, another state, with opposed spins and no net moment, has a gap that is 0.11 eV wider. The list leaves out further states, from −0.1 up.", "The electrons with a U may settle in several states, and this is the lowest that a search found in this cell."]}}